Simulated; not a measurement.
{"film": "amorphous In–Ga–Zn oxide (In:Ga:Zn = 1:4:1)", "defect": "an oxygen vacancy", "method": "Plane-wave PAW DFT in VASP 6.6.1, with the potentials In_d, Ga_d_GW, Zn, O and H, at 450 eV, in a periodic amorphous cell of about 72 metal atoms, made self-consistent at the one k-point (¼, ¼, ¼). Each run begins with a rough one in PBEsol, which in a charged cell gives a BRMIX warning, as it starts from neutral atoms. Every run is a single point at a structure that r²SCAN relaxed in our DFT code, in a cell that a learned potential had quenched. A defect's structure is a minimum from a search about one site. It needn't be the lowest there, nor its charge the stable one. The cell has one defect for about 100 O, and a uniform background cancels any charge. Its O are matched to the perfect film's by the least movement, which also names any vacant site, and a distance from the defect is from the nearest of that site and its H. r²SCAN and LAK are meta-GGAs, and HSE06 is a screened hybrid. A shift is a core electron's binding energy, as XPS sees it, less its element's mean in the perfect cell. An initial-state shift has no hole, and is that of the depth of r²SCAN's 1s level, for the metals too. A shift with the hole comes from the cost in total energy of taking an electron from one atom's O 1s, In 3d, Ga 2p or Zn 2p shell and out of the cell, while the valence electrons relax, without spin, and the atoms and the other core electrons are held. That cost less the 1s level's depth is set against its mean over eight O, or two atoms of that metal, drawn at random from the perfect cell, and the difference is added to the initial-state shift. A defect's cell is aligned with the perfect one on the levels of the half of the atoms that lie furthest from the defect. The atoms described are any hydroxyl's O, the nearest metal to any H on metal and, where electrons are trapped, the nearby metal or pair of metals whose spheres gain most s electrons in r²SCAN. Beside an H, those must also match the metals that hold the electrons in our DFT code. If that leaves no O or no metal, the most changed one is added, which is that within 4 Å whose 1s level the defect moves most, up or down. In, Ga and Zn count as bonded to O within 2.65, 2.35 and 2.5 Å, and to H within 2.45, 2.2 and 2.25, and H to O within 1.3.", "film's_making": "The film is modelled by 8 cubic, periodic and stoichiometric cells of 174 atoms, with no surface and no hydrogen of their own. A learned potential cooled each from a melt, at 10 K/ps from 1,900 to 700 K, at no pressure. r²SCAN relaxed the cells to zero pressure, though a cube keeps a shear stress of about 1 GPa, and aged them: it put a vacancy (neutral, and +2) or a proton at each O, or a hydride beside each metal atom, relaxed, undid that and relaxed again, and kept any form that was over 0.04 eV lower with no O–O or metal–metal bond. A wider search can still find lower ones. A sputtered or ALD film isn't made so, and its structure may differ.", "known_errors": "An initial-state shift can have the wrong sign beside a defect: in our first 450 or so defects, r²SCAN's hole added 0.4 to 1.0 eV at a hydroxyl, and took 0.3 to 1.0 eV from a metal with trapped electrons, 0.2 ± 0.1 from a hydride's metal and 0.1 ± 0.2 from an O beside a vacancy. Beside a charged defect that was alone, with no free carriers, the shifts would be roughly 0.2 eV higher for each positive charge and lower for each negative one, which can be 100% of them, and that isn't added. The few drawn atoms leave the zero of the shifts with a hole unsure by about 0.04 eV, or 8% of a shift of 0.5 eV. In five defects' cells, a cutoff of 600 eV or four k-points moved r²SCAN's shifts by at most 0.01 eV, or 2% of their mean size. Between gases, such shifts were within about 5% of those of PySCF with all electrons, though each metal had only two or three gases. No larger cell was tried, and no second code has repeated a film.", "lab_check": "Against hydroxyls' measured O 1s shifts in eight crystalline hydroxides and oxyhydroxides, r²SCAN's were 14% (0.16 eV) off on average, mostly too small, which passes our bar of 25%. LAK's and HSE06's were 12% off. In amorphous InGaZnO₄, ZnGa₂O₄ and ZnAl₂O₄, seven separations of O 1s from a metal's line, less the same in that metal's own oxide, were 92% (0.23 eV) off in r²SCAN, which misses that bar, though the sources themselves scatter by 0.1 to 0.3 eV. The shifts of metal–metal bonds in GaSe and InSe had the right sign and were 33% too small, but are too few for a test. No shift at a vacancy or a hydride was checked.", "series": "XPS shifts: oxygen vacancies in amorphous In–Ga–Zn oxide (In:Ga:Zn = 1:4:1)", "cell": {"name": "cell 8, site 82", "atoms_with_no_defect": "In12 Ga48 Zn12 O102", "side_Å": 12.8, "film's_density_g/cm³": 5.53}, "charge": "+2", "metals_about_the_vacant_site_in_the_perfect_film": "Ga3", "atoms_within_4_Å_of_the_defect_or_described_below,_by_their_numbers_in_this_cell,_xyz_in_Å": "the vacant site: 0.00 0.00 0.00; O 87: 1.97 0.80 -0.66; Ga 16: 1.33 -0.48 -1.97; Ga 59: 2.43 0.58 1.05; O 152: 0.22 0.94 -2.61; O 127: -0.65 0.04 2.77; O 132: -1.31 2.22 1.27; O 120: 2.04 -1.88 -0.77; O 92: -0.43 -2.41 1.51; Ga 33: -2.19 0.47 1.87; O 83: -2.16 -0.39 -1.97; O 167: 2.33 -0.86 2.13; Ga 40: -1.59 1.18 -2.62; O 104: 1.75 1.93 2.18; Ga 42: 2.01 2.55 -1.22; Ga 47: -0.90 3.35 -0.14; Ga 35: 1.34 -2.38 2.15; O 135: -3.44 0.27 0.53; O 107: 0.55 -2.01 -2.86; Ga 49: 0.39 1.45 3.38; Ga 26: -3.48 -1.12 -0.72; O 161: 0.88 3.62 -0.25; O 166: -1.56 2.90 -1.80; O 105: -2.52 -2.77 -1.02; In 2: -1.53 -2.28 -2.81; Ga 37: -1.16 -1.87 3.34", "about_this_form": ["A wider search in r²SCAN has since found a lower form at this site and charge."], "atoms": [{"line": "O 1s of atom 87", "is": "the most changed O within 4 Å", "neighbours_(and_how_many_O_each_metal_has)": "Ga at 1.79 Å (4 O), Ga at 1.84 Å (4 O), Ga at 1.93 Å (5 O)", "from_the_defect_Å": 2.23, "in_the_perfect_film": "Ga at 1.82 Å (4 O), Ga at 1.85 Å (4 O), Ga at 1.97 Å (6 O)", "moved_from_there_Å": 0.4, "initial-state_shift_in_r²SCAN_eV": 0.78, "of_which_the_change_from_the_perfect_film_eV": 0.69, "shift_with_the_hole_eV": {"r²SCAN": 1.01, "LAK": 1.02, "HSE06": 1.04}}, {"line": "Ga 2p of atom 59", "is": "the most changed metal within 4 Å", "neighbours": "O at 1.79, 1.80, 1.89 and 1.91 Å; nearest metal In at 2.80 Å", "from_the_defect_Å": 2.71, "in_the_perfect_film": "O at 1.83, 1.85, 1.87 and 1.91 Å; nearest metal Ga at 2.80 Å", "moved_from_there_Å": 0.86, "initial-state_shift_in_r²SCAN_eV": 0.37, "of_which_the_change_from_the_perfect_film_eV": 0.37, "shift_with_the_hole_eV": {"r²SCAN": 0.41, "LAK": 0.38, "HSE06": 0.43}}], "other_atoms_within_4_Å": {"columns": "the atom (and its neighbours), its distance from the defect in Å, its initial-state shift in r²SCAN, and the change in that from the perfect film, in eV", "rows": ["Ga 16 (5 O, was 6 O) 2.43 0.09 0.10", "O 152 (Ga2Zn) 2.78 -0.38 0.16", "O 127 (Ga3) 2.84 -0.09 0.07", "O 132 (Ga3) 2.87 0.39 -0.26", "O 120 (Ga2Zn) 2.88 -0.07 0.24", "O 92 (Ga3) 2.88 0.15 0.07", "Ga 33 (5 O, was 4 O) 2.92 0.12 0.06", "O 83 (InGa2) 2.95 -0.36 0.05", "O 167 (InGa2) 3.27 0.12 0.17", "Ga 40 (4 O) 3.29 -0.10 0.02", "O 104 (InGa2, was In2Ga2) 3.40 0.32 -0.07", "Ga 42 (4 O) 3.47 0.40 0.22", "Ga 47 (4 O) 3.48 0.60 0.16", "Ga 35 (4 O) 3.48 -0.14 0.01", "O 135 (Ga3) 3.49 -0.18 -0.07", "O 107 (In2GaZn) 3.54 0.32 0.03", "Ga 49 (4 O) 3.70 -0.18 -0.04", "Ga 26 (5 O) 3.73 -0.50 -0.05", "O 161 (InGa2) 3.74 0.53 0.05", "O 166 (Ga3) 3.75 0.68 0.05", "O 105 (InGa2) 3.87 -0.30 -0.04", "In 2 (5 O) 3.93 -0.15 -0.01", "Ga 37 (6 O) 4.00 0.18 0.23"]}, "initial-state_shifts_in_r²SCAN_of_the_cell's_101_O": {"mean_change_from_the_perfect_film_of_the_14_within_4_Å_eV": 0.08, "greatest_eV": {"here": 1.45, "at_the_same_sites_in_the_perfect_film": 0.79}, "number_over_+0.8_eV": {"here": 3, "at_the_same_sites_in_the_perfect_film": 0}}, "rough_addition_to_the_shifts_beside_the_defect_if_it_were_alone,_with_no_background_or_free_carriers,_as_a_point_charge_in_the_film's_calculated_static_permittivity_eV": 0.44, "mean_seconds_for_one_hole_on_16_vCPUs,_with_the_last_two_starting_from_r²SCAN's_orbitals": {"the start in PBEsol": 252, "r²SCAN": 391, "LAK": 392, "HSE06": 2703}, "run_times": ["r²SCAN ground state, with core levels and field gradients, in VASP, 2 runs (173 to 174 atoms): 774 to 799 s each on 16 vCPUs (AMD EPYC).", "single points with a core hole in r²SCAN, then LAK, then HSE06, in VASP, 2 runs (173 atoms): 3,459 to 4,018 s each on 16 vCPUs (AMD EPYC).", "LAK ground state, with core levels and field gradients, in VASP (173 atoms): 1,044 s on 16 vCPUs (AMD EPYC).", "HSE06 ground state, with core levels and field gradients, in VASP (173 atoms): 4,156 s on 16 vCPUs (AMD EPYC)."]}